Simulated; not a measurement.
{"formula": "KTlB2Cl8", "space_group": "R-3", "property": "refractive index and optical absorption", "method": {"name": "r²SCAN+rVV10 by independent particles, moved to HSE06's gap, without excitons, local fields, phonons or spin–orbit coupling", "program": "dft", "known_error": "In our tests on 54 crystals with direct gaps over 1.2 eV, it missed the refractive index measured below the gap by 3% on average, while Abbe numbers were about a quarter too high, and absorption near the edge was often only half the measured."}, "notes": ["If p, d or f levels of Tl form a band edge, spin–orbit coupling mixes them, which can brighten a weak or forbidden transition, though not one that parity forbids.", "The onsets share the error of HSE06's gap. In our tests on ten halides of Tl or Pb, HSE06 without spin–orbit coupling missed the measured gap by 0.3 eV on average, either way.", "In our tests on five halides of Tl or Pb, HSE06's gap with the coupling was 0.4 to 1.0 eV narrower than the measured one.", "Coordinates of k are in the reciprocal axes of the conventional cell.", "The remaining notes are on the crystal's structure and ground state.", "Without spin–orbit coupling, the gap in r²SCAN+rVV10 of a halide of Tl or Pb is typically about 10% too narrow.", "With spin–orbit coupling a gap in r²SCAN+rVV10 is usually too narrow, so it needn't be nearer the real one than the gap without."], "caution": "Some of these results are doubtful; see the notes after them.", "values": {"refractive_index_at_long_wavelengths": 1.75, "electronic_permittivity": 3.06, "refractive_index_at_589_nm": 1.77, "birefringence_at_long_wavelengths": 0.0, "birefringence_at_589_nm": 0.001, "abbe_number": 42, "onset_of_direct_absorption_at_1_per_μm_eV": 6.62, "onset_above_band_gap_eV": 0.02, "onset_of_direct_absorption_at_10_per_μm_eV": 6.66, "direct_absorption_at_589_nm_per_μm": 0, "efficiency_of_an_ideal_solar_cell_0.5_μm_thick_by_direct_absorption_percent": 0.0}, "structure": {"cell": {"a": 6.244, "c": 26.684}, "sites": [["K", "3a", 0, 0, 0], ["Tl", "3b", 0, 0, 0.5], ["B", "6c", 0, 0, 0.2413], ["Cl", "6c", 0, 0, 0.1722], ["Cl", "18f", 0.0247, 0.4274, 0.932]], "relaxed_in": "r²SCAN+rVV10", "starting_structure": "a calculated one from the Alexandria database"}, "ground_state": {"method": "r²SCAN+rVV10", "program": "dft", "energy_above_hull_meV_per_atom": 0, "magnetic_order": "none"}, "notes_on_the_results": {"notes": ["Every transition is moved up by 0.76 eV, which makes the least direct gap 6.62 eV, as in HSE06. The band gap in HSE06 is 6.60 eV, and without phonons nothing is absorbed between the two.", "The transition across r²SCAN+rVV10's least direct gap, at the zone-boundary point k = (0, 0.5, 1), is weak: its Kane energy 2|p|²/m is 0.87 eV, as a mean over polarisations (1.0 across c and 0.59 along c). The first transition at that point whose mean Kane energy is 1 eV or more lies 0.25 eV higher. But absorption is strong just above that gap, so the transition across the least direct gap doesn't describe the edge.", "Up to 14 eV, the mean ε₂, smoothed by 0.1 eV, has peaks of 3.8 at 7.6 eV, 4.0 at 8.8 eV, 3.6 at 10.7 eV and 5.0 at 12.4 eV.", "Spin–orbit coupling, which is left out, narrows the least direct gap by 0.55 eV, and may move the onsets by as much."]}, "run_times": {"this_property": ["HSE06 single point with band energies (12 atoms, 25 k-points, bands at 5 k-points): 20 s on 16 vCPUs (Intel Xeon).", "r²SCAN+rVV10 single point with independent-particle optics (12 atoms, 81 k-points, 102 bands, k·p interpolation between the k-points): 64 s on 4 vCPUs (Intel Xeon).", "r²SCAN+rVV10 single point with independent-particle optics (12 atoms, 81 k-points, 1 k-point for the optics, 35 empty bands): 42 s on 4 vCPUs (Intel Xeon).", "Together these used 12 vCPU-minutes."]}}